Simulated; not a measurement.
{"material": "amorphous P₀.₈Sc₀.₂O₂.₃ on InP", "family": "amorphous insulators on silicon, germanium and other cubic channels", "design": {"channel": "InP", "host": "P", "guest": "Sc", "share": 0.2, "nitrogen": 0}, "what": "one periodic stack of amorphous P₀.₈Sc₀.₂O₂.₃ and InP(001), with two interfaces", "formula": "In48Sc9O118P77", "method": "A stack is periodic, with two abrupt interfaces on InP(001), and has no native oxide, interlayer, hydrogen or fixed charge. Both of the channel's faces end in In. The insulator has just enough extra anions to take the electrons of the faces' cut bonds. The insulator was melted and quenched between the faces by the learned potential PET-MAD, with every mass set to 25 u, under restraints that keep the channel whole, its back bonds free of anions, the anions apart and the film unpolarised. Then r²SCAN relaxed it for up to about eight steps at one k-point, with the channel's inner planes held, and lined up the two sides by the potentials at their atoms. The insulator's edges are medians over 5 cells of the glass alone, which PET-MAD quenched and r²SCAN relaxed. They are from PBE0 with 1/ε∞ of exact exchange, in one snapshot of PET-MAD's zero-point and 300 K vibrations. The channel's edges are HSE06's at r²SCAN's lattice, with the valence edge raised as spin–orbit coupling raises r²SCAN's. The code is our DFT code, but for the channel's lattice and spin–orbit shift and the glass's ε∞, which are VASP's.", "check_against_measurements": {"summary": "This method failed its check, against internal photoemission from one group on 12 channels and photoemission from seven groups on silicon. Between channels, a change in the insulator's conduction edge over the channel's valence edge was 0.68 eV off (root mean square), where 0.5 was allowed and predicting no change gives 0.70. A change of insulator was 0.69 eV off for electrons, against 0.64, and 0.87 for holes, against 0.92. Without silica, both were about twice as far off as predicting no change. Against internal photoemission, the conduction edges of insulators other than silica lay 0.5 eV too low on silicon, on average, and 0.5 eV too high on germanium. Barriers for holes were 0.7 eV too high on average, and Al₂O₃'s and HfO₂'s on silicon 0.9 to 2.3 eV too high. Nine of the alloy channels weren't compared, SiGe among them. The channel's gap, which the barrier for electrons subtracts, is unchecked, as are the density, the permittivity and the bonds.", "properties": {}}, "caveats": ["The potential feels no long-range field, and it sets where the ions near the interface end up, and so the interface's dipole. Melting eight pairs again in r²SCAN moved their mean barriers by up to 0.7 eV, and the standard errors leave that out.", "A stack has a gap if r²SCAN gives it over 0.3 eV at its one k-point. The others are averaged in, and the mean is unsound if they are the majority.", "By our own rule, a cell is partly crystallised if its cations' strongest Bragg peak is over half a perfect crystal's. Glassy ones have 0.15 to 0.4 of it, and some lie between.", "The hybrid's gaps of these glasses can miss those of real films by about 2 eV either way. Silica's is 9.9 eV against a measured 8.9 (Afanas'ev and Stesmans, 2000)."], "this_stack": {"electron_barrier_ev": 4.725, "hole_barrier_ev": 2.802, "r2scan_gap_at_one_k_point_ev": 1.625}, "mean_of_all_stacks": {"electron_barrier_ev": 4.974, "hole_barrier_ev": 2.552, "percent_with_a_gap": 70.0}, "partly_crystallised": false, "strongest_bragg_peak_of_the_cations": 0.216, "mean_atom_of_the_channel_faces": {"bonds_to_insulator_anions": 2.562, "bonds_to_insulator_cations": 0.125, "bonds_along_the_face": 0.0, "share_with_under_four_bonds": 0.0}, "largest_force_left_ev_angstrom": 0.3, "quench_ps": 13.8, "structure_from_learned_potential": {"lattice_angstrom": [[11.81, 0.0, 0.0], [0.0, 11.81, 0.0], [0.0, 0.0, 40.483]], "sites_fractional": [["In", 0.0143, 0.0155, 0.355], ["In", 0.2543, 0.2394, 0.3721], ["In", 0.9899, 0.4756, 0.3469], ["In", 0.2362, 0.7428, 0.3727], ["In", 0.4677, 0.9939, 0.3631], ["In", 0.7598, 0.2708, 0.3717], ["In", 0.4894, 0.5619, 0.3828], ["In", 0.7612, 0.7471, 0.3673], ["P", 0.1313, 0.342, 0.3241], ["P", 0.3716, 0.1355, 0.3264], ["P", 0.1391, 0.8732, 0.326], ["P", 0.3743, 0.6333, 0.334], ["P", 0.6218, 0.3914, 0.3355], ["P", 0.8646, 0.1368, 0.328], ["P", 0.6206, 0.8712, 0.3331], ["P", 0.8674, 0.626, 0.3246], ["In", 0.9915, 0.2406, 0.2886], ["In", 0.2537, 0.0042, 0.2905], ["In", 0.0039, 0.7542, 0.2915], ["In", 0.2497, 0.4953, 0.2937], ["In", 0.5118, 0.2605, 0.2942], ["In", 0.7444, 0.9989, 0.2935], ["In", 0.5007, 0.7495, 0.2935], ["In", 0.7403, 0.492, 0.292], ["P", 0.125, 0.125, 0.2553], ["P", 0.375, 0.375, 0.2553], ["P", 0.125, 0.625, 0.2553], ["P", 0.375, 0.875, 0.2553], ["P", 0.625, 0.125, 0.2553], ["P", 0.875, 0.375, 0.2553], ["P", 0.625, 0.625, 0.2553], ["P", 0.875, 0.875, 0.2553], ["In", 0.0, 0.0, 0.2188], ["In", 0.25, 0.25, 0.2188], ["In", 0.0, 0.5, 0.2188], ["In", 0.25, 0.75, 0.2188], ["In", 0.5, 0.0, 0.2188], ["In", 0.75, 0.25, 0.2188], ["In", 0.5, 0.5, 0.2188], ["In", 0.75, 0.75, 0.2188], ["P", 0.125, 0.375, 0.1823], ["P", 0.375, 0.125, 0.1823], ["P", 0.125, 0.875, 0.1823], ["P", 0.375, 0.625, 0.1823], ["P", 0.625, 0.375, 0.1823], ["P", 0.875, 0.125, 0.1823], ["P", 0.625, 0.875, 0.1823], ["P", 0.875, 0.625, 0.1823], ["In", 0.0, 0.25, 0.1459], ["In", 0.25, 0.0, 0.1459], ["In", 0.0, 0.75, 0.1459], ["In", 0.25, 0.5, 0.1459], ["In", 0.5, 0.25, 0.1459], ["In", 0.75, 0.0, 0.1459], ["In", 0.5, 0.75, 0.1459], ["In", 0.75, 0.5, 0.1459], ["P", 0.125, 0.125, 0.1094], ["P", 0.375, 0.375, 0.1094], ["P", 0.125, 0.625, 0.1094], ["P", 0.375, 0.875, 0.1094], ["P", 0.625, 0.125, 0.1094], ["P", 0.875, 0.375, 0.1094], ["P", 0.625, 0.625, 0.1094], ["P", 0.875, 0.875, 0.1094], ["In", 0.9996, 0.9991, 0.0726], ["In", 0.2559, 0.2494, 0.0721], ["In", 0.0062, 0.494, 0.0718], ["In", 0.2534, 0.7472, 0.0738], ["In", 0.5007, 0.9975, 0.0742], ["In", 0.7514, 0.2518, 0.0742], ["In", 0.5027, 0.4961, 0.0724], ["In", 0.7571, 0.7431, 0.0736], ["P", 0.1478, 0.3843, 0.0353], ["P", 0.3898, 0.1246, 0.0352], ["P", 0.1262, 0.8708, 0.0372], ["P", 0.3878, 0.6346, 0.0381], ["P", 0.6419, 0.3804, 0.0365], ["P", 0.8741, 0.1303, 0.0362], ["P", 0.6216, 0.8654, 0.0405], ["P", 0.882, 0.6239, 0.0363], ["In", 0.0074, 0.2609, 0.0051], ["In", 0.2621, 0.9908, 0.0043], ["In", 0.0183, 0.7423, 0.9978], ["In", 0.2488, 0.5573, 0.9966], ["In", 0.527, 0.2469, 0.0014], ["In", 0.7406, 0.9962, 0.0071], ["In", 0.5349, 0.7335, 0.997], ["In", 0.7441, 0.5261, 0.9965], ["O", 0.9446, 0.0859, 0.3985], ["O", 0.089, 0.2181, 0.8828], ["O", 0.8077, 0.9697, 0.4304], ["O", 0.5582, 0.4684, 0.8668], ["O", 0.1053, 0.9307, 0.79], ["O", 0.9355, 0.8018, 0.5479], ["O", 0.7691, 0.6136, 0.9151], ["O", 0.7534, 0.1117, 0.4909], ["O", 0.5272, 0.0911, 0.8607], ["O", 0.6138, 0.716, 0.8828], ["O", 0.5866, 0.1021, 0.3837], ["P", 0.3012, 0.294, 0.7655], ["P", 0.0928, 0.9019, 0.6315], ["O", 0.1381, 0.5469, 0.3666], ["O", 0.9196, 0.0122, 0.5304], ["O", 0.0146, 0.2208, 0.9545], ["P", 0.1286, 0.3209, 0.5886], ["O", 0.1594, 0.1903, 0.5956], ["O", 0.2778, 0.0561, 0.8221], ["P", 0.9683, 0.7979, 0.4], ["O", 0.1305, 0.0179, 0.8654], ["O", 0.2738, 0.4174, 0.7678], ["O", 0.0433, 0.8888, 0.4992], ["O", 0.4373, 0.7736, 0.958], ["O", 0.8287, 0.8657, 0.4956], ["P", 0.0526, 0.8166, 0.785], ["O", 0.096, 0.5165, 0.8112], ["O", 0.0452, 0.3355, 0.5629], ["O", 0.9199, 0.8601, 0.3689], ["P", 0.98, 0.8183, 0.7155], ["O", 0.7968, 0.4326, 0.8897], ["O", 0.0653, 0.1303, 0.6814], ["O", 0.4829, 0.6539, 0.4287], ["Sc", 0.1989, 0.347, 0.9008], ["O", 0.4371, 0.3732, 0.9785], ["O", 0.8258, 0.1918, 0.5447], ["O", 0.869, 0.4592, 0.4467], ["O", 0.6161, 0.0007, 0.9697], ["O", 0.146, 0.0614, 0.5442], ["Sc", 0.2296, 0.0457, 0.7705], ["O", 0.5948, 0.0442, 0.4444], ["P", 0.1246, 0.1546, 0.95], ["P", 0.5398, 0.3658, 0.4295], ["O", 0.3426, 0.1282, 0.4079], ["O", 0.9302, 0.2371, 0.4945], ["O", 0.2496, 0.3874, 0.5873], ["O", 0.6117, 0.2048, 0.9576], ["O", 0.6767, 0.8959, 0.8565], ["O", 0.9749, 0.1027, 0.5826], ["P", 0.4665, 0.4828, 0.9607], ["O", 0.2254, 0.218, 0.9365], ["P", 0.8155, 0.4955, 0.9216], ["O", 0.1437, 0.9835, 0.6027], ["P", 0.6149, 0.1353, 0.4195], ["O", 0.3207, 0.9224, 0.3927], ["O", 0.8944, 0.7494, 0.7002], ["P", 0.9282, 0.0125, 0.4286], ["P", 0.0297, 0.4788, 0.9578], ["O", 0.9662, 0.8222, 0.7551], ["O", 0.9174, 0.7193, 0.9563], ["O", 0.6675, 0.6091, 0.4595], ["O", 0.9347, 0.0611, 0.8833], ["O", 0.2014, 0.2154, 0.7717], ["O", 0.2575, 0.8654, 0.8506], ["O", 0.9567, 0.4182, 0.9832], ["O", 0.1311, 0.42, 0.9428], ["O", 0.0782, 0.5693, 0.7259], ["O", 0.1565, 0.9419, 0.664], ["P", 0.1047, 0.0808, 0.5781], ["O", 0.9637, 0.7876, 0.8135], ["O", 0.6603, 0.3995, 0.4177], ["O", 0.7035, 0.0683, 0.9156], ["O", 0.0595, 0.5034, 0.4224], ["O", 0.6516, 0.6524, 0.3972], ["P", 0.2586, 0.0287, 0.4092], ["P", 0.5751, 0.8225, 0.8653], ["O", 0.3554, 0.545, 0.956], ["P", 0.9319, 0.8742, 0.5188], ["O", 0.9085, 0.8176, 0.8715], ["O", 0.0131, 0.3024, 0.4408], ["O", 0.2935, 0.928, 0.9584], ["O", 0.977, 0.0625, 0.4594], ["O", 0.8243, 0.6505, 0.8404], ["O", 0.1533, 0.7819, 0.6239], ["O", 0.1819, 0.0101, 0.723], ["O", 0.2333, 0.6303, 0.8442], ["O", 0.0943, 0.0563, 0.9241], ["O", 0.4508, 0.4075, 0.4051], ["O", 0.7127, 0.7163, 0.9762], ["O", 0.4892, 0.0761, 0.9237], ["O", 0.3084, 0.4323, 0.6499], ["O", 0.2171, 0.3826, 0.4018], ["P", 0.9258, 0.7252, 0.8466], ["P", 0.1261, 0.5598, 0.8452], ["P", 0.0555, 0.0962, 0.8877], ["O", 0.5758, 0.184, 0.7492], ["O", 0.1638, 0.0737, 0.385], ["P", 0.2281, 0.683, 0.6391], ["O", 0.7748, 0.0191, 0.5797], ["O", 0.5038, 0.9003, 0.8926], ["O", 0.773, 0.8525, 0.9298], ["O", 0.2587, 0.5953, 0.4125], ["O", 0.9913, 0.9449, 0.7049], ["O", 0.6303, 0.808, 0.443], ["P", 0.4563, 0.1761, 0.7562], ["Sc", 0.1764, 0.5581, 0.7675], ["O", 0.971, 0.8969, 0.6326], ["O", 0.1316, 0.205, 0.4845], ["O", 0.2343, 0.7372, 0.9776], ["O", 0.1593, 0.6358, 0.6707], ["P", 0.9612, 0.4127, 0.4257], ["O", 0.7636, 0.4422, 0.9524], ["Sc", 0.7118, 0.9421, 0.4684], ["O", 0.3674, 0.2544, 0.733], ["O", 0.7417, 0.3253, 0.5013], ["P", 0.6079, 0.685, 0.4343], ["O", 0.2678, 0.6452, 0.7278], ["O", 0.3452, 0.711, 0.6449], ["Sc", 0.3386, 0.7294, 0.8701], ["O", 0.5279, 0.2329, 0.4297], ["O", 0.0284, 0.6484, 0.8578], ["Sc", 0.8, 0.945, 0.8892], ["O", 0.7328, 0.1897, 0.4173], ["O", 0.1344, 0.721, 0.7818], ["O", 0.0013, 0.897, 0.4245], ["P", 0.3107, 0.7995, 0.952], ["P", 0.8051, 0.2153, 0.5058], ["O", 0.4025, 0.5882, 0.8895], ["O", 0.95, 0.5111, 0.9281], ["P", 0.1775, 0.5052, 0.4009], ["P", 0.0431, 0.2966, 0.4814], ["P", 0.8094, 0.79, 0.9606], ["O", 0.5183, 0.4582, 0.9258], ["O", 0.4809, 0.7929, 0.8415], ["O", 0.0796, 0.7381, 0.3956], ["O", 0.92, 0.3821, 0.3901], ["O", 0.2814, 0.7732, 0.9162], ["O", 0.8507, 0.8781, 0.9872], ["Sc", 0.7085, 0.4482, 0.4658], ["O", 0.1301, 0.4685, 0.8715], ["O", 0.4062, 0.2548, 0.7879], ["P", 0.2293, 0.4477, 0.6231], ["O", 0.2006, 0.5781, 0.6149], ["O", 0.3342, 0.0306, 0.8836], ["O", 0.1084, 0.3805, 0.6243], ["P", 0.1015, 0.0213, 0.6939], ["O", 0.1092, 0.7774, 0.7121], ["P", 0.4704, 0.0304, 0.8869], ["P", 0.1584, 0.6524, 0.7092], ["P", 0.6133, 0.0878, 0.9413], ["O", 0.2156, 0.9994, 0.4435], ["O", 0.3948, 0.0628, 0.76], ["P", 0.2553, 0.991, 0.8526], ["Sc", 0.1163, 0.0324, 0.4859], ["P", 0.8621, 0.0716, 0.5601], ["O", 0.082, 0.5832, 0.9758], ["O", 0.0614, 0.4113, 0.4931], ["O", 0.5357, 0.4055, 0.4649], ["O", 0.8717, 0.7226, 0.4106], ["O", 0.3659, 0.3797, 0.8886], ["O", 0.5563, 0.5534, 0.9799], ["P", 0.4563, 0.4727, 0.8895], ["O", 0.1441, 0.1038, 0.9846], ["Sc", 0.7012, 0.5741, 0.8705]]}, "structure_after_r2scan": {"lattice_angstrom": [[11.81, 0.0, 0.0], [0.0, 11.81, 0.0], [0.0, 0.0, 40.483]], "sites_fractional": [["In", 0.0051, 0.015, 0.3549], ["In", 0.2503, 0.231, 0.3669], ["In", 0.9995, 0.4824, 0.3505], ["In", 0.2254, 0.7654, 0.3615], ["In", 0.4733, 0.0005, 0.3654], ["In", 0.7669, 0.2859, 0.3727], ["In", 0.4449, 0.5915, 0.3959], ["In", 0.7534, 0.7424, 0.3687], ["P", 0.1278, 0.3449, 0.3231], ["P", 0.3811, 0.1358, 0.3256], ["P", 0.1255, 0.887, 0.3206], ["P", 0.3728, 0.6342, 0.3363], ["P", 0.6226, 0.392, 0.3346], ["P", 0.8609, 0.1407, 0.3289], ["P", 0.6192, 0.8707, 0.3336], ["P", 0.8669, 0.6224, 0.3263], ["In", 0.9887, 0.2388, 0.2886], ["In", 0.2599, 0.0104, 0.2893], ["In", 0.9965, 0.7488, 0.2908], ["In", 0.2513, 0.4963, 0.2942], ["In", 0.5188, 0.2643, 0.2935], ["In", 0.7434, 0.9988, 0.2943], ["In", 0.5004, 0.7485, 0.2944], ["In", 0.7413, 0.4901, 0.2919], ["P", 0.125, 0.125, 0.2553], ["P", 0.375, 0.375, 0.2553], ["P", 0.125, 0.625, 0.2553], ["P", 0.375, 0.875, 0.2553], ["P", 0.625, 0.125, 0.2553], ["P", 0.875, 0.375, 0.2553], ["P", 0.625, 0.625, 0.2553], ["P", 0.875, 0.875, 0.2553], ["In", 0.0, 0.0, 0.2188], ["In", 0.25, 0.25, 0.2188], ["In", 0.0, 0.5, 0.2188], ["In", 0.25, 0.75, 0.2188], ["In", 0.5, 0.0, 0.2188], ["In", 0.75, 0.25, 0.2188], ["In", 0.5, 0.5, 0.2188], ["In", 0.75, 0.75, 0.2188], ["P", 0.125, 0.375, 0.1823], ["P", 0.375, 0.125, 0.1823], ["P", 0.125, 0.875, 0.1823], ["P", 0.375, 0.625, 0.1823], ["P", 0.625, 0.375, 0.1823], ["P", 0.875, 0.125, 0.1823], ["P", 0.625, 0.875, 0.1823], ["P", 0.875, 0.625, 0.1823], ["In", 0.0, 0.25, 0.1459], ["In", 0.25, 0.0, 0.1459], ["In", 0.0, 0.75, 0.1459], ["In", 0.25, 0.5, 0.1459], ["In", 0.5, 0.25, 0.1459], ["In", 0.75, 0.0, 0.1459], ["In", 0.5, 0.75, 0.1459], ["In", 0.75, 0.5, 0.1459], ["P", 0.125, 0.125, 0.1094], ["P", 0.375, 0.375, 0.1094], ["P", 0.125, 0.625, 0.1094], ["P", 0.375, 0.875, 0.1094], ["P", 0.625, 0.125, 0.1094], ["P", 0.875, 0.375, 0.1094], ["P", 0.625, 0.625, 0.1094], ["P", 0.875, 0.875, 0.1094], ["In", 0.9967, 0.0012, 0.0723], ["In", 0.2537, 0.2514, 0.0716], ["In", 0.0037, 0.4962, 0.0717], ["In", 0.251, 0.7495, 0.0732], ["In", 0.498, 0.9999, 0.0738], ["In", 0.7486, 0.2536, 0.0738], ["In", 0.499, 0.4989, 0.0721], ["In", 0.754, 0.7461, 0.0731], ["P", 0.1443, 0.3876, 0.0342], ["P", 0.3851, 0.125, 0.0338], ["P", 0.1202, 0.8708, 0.036], ["P", 0.3826, 0.6349, 0.0366], ["P", 0.6357, 0.3809, 0.0355], ["P", 0.8679, 0.1303, 0.0352], ["P", 0.6132, 0.863, 0.0395], ["P", 0.8767, 0.6236, 0.0355], ["In", 0.9995, 0.2657, 0.0052], ["In", 0.2544, 0.9922, 0.0027], ["In", 0.009, 0.7422, 0.9967], ["In", 0.2395, 0.5598, 0.995], ["In", 0.5199, 0.2493, 0.9995], ["In", 0.7311, 0.996, 0.0065], ["In", 0.5262, 0.7334, 0.9944], ["In", 0.737, 0.5243, 0.9957], ["O", 0.9562, 0.0733, 0.4007], ["O", 0.0742, 0.2053, 0.8809], ["O", 0.813, 0.9598, 0.4314], ["O", 0.5351, 0.4622, 0.864], ["O", 0.0746, 0.9244, 0.7939], ["O", 0.9348, 0.7931, 0.5502], ["O", 0.7521, 0.6089, 0.9152], ["O", 0.7708, 0.1112, 0.4917], ["O", 0.5085, 0.0836, 0.8594], ["O", 0.5901, 0.7094, 0.8852], ["O", 0.6144, 0.0805, 0.3843], ["P", 0.2562, 0.2894, 0.7621], ["P", 0.0743, 0.9065, 0.6324], ["O", 0.1564, 0.5305, 0.3705], ["O", 0.9187, 0.0056, 0.5348], ["O", 0.001, 0.223, 0.9548], ["P", 0.1165, 0.3233, 0.5886], ["O", 0.1525, 0.1957, 0.5975], ["O", 0.2396, 0.069, 0.8245], ["P", 0.97, 0.7868, 0.3975], ["O", 0.1121, 0.9971, 0.8693], ["O", 0.2237, 0.4116, 0.7609], ["O", 0.049, 0.8856, 0.5038], ["O", 0.4273, 0.7777, 0.9558], ["O", 0.8362, 0.8648, 0.4972], ["P", 0.0191, 0.8149, 0.7848], ["O", 0.0677, 0.5167, 0.8099], ["O", 0.0376, 0.3309, 0.5615], ["O", 0.9165, 0.8555, 0.3683], ["P", 0.9353, 0.8296, 0.7158], ["O", 0.7806, 0.429, 0.8892], ["O", 0.0588, 0.1319, 0.6835], ["O", 0.4826, 0.6655, 0.4413], ["Sc", 0.181, 0.3398, 0.8986], ["O", 0.4281, 0.3723, 0.9757], ["O", 0.8291, 0.1909, 0.5463], ["O", 0.8867, 0.4589, 0.4489], ["O", 0.6041, 0.001, 0.969], ["O", 0.1421, 0.064, 0.5469], ["Sc", 0.1946, 0.0413, 0.7736], ["O", 0.6075, 0.0604, 0.447], ["P", 0.1089, 0.1543, 0.95], ["P", 0.5638, 0.3687, 0.4254], ["O", 0.3702, 0.0877, 0.4047], ["O", 0.952, 0.224, 0.4989], ["O", 0.2353, 0.3938, 0.588], ["O", 0.5969, 0.2039, 0.9547], ["O", 0.656, 0.8853, 0.8565], ["O", 0.97, 0.1044, 0.5855], ["P", 0.4553, 0.4834, 0.9586], ["O", 0.2085, 0.2143, 0.9347], ["P", 0.8017, 0.4917, 0.921], ["O", 0.1369, 0.9883, 0.6057], ["P", 0.634, 0.1345, 0.4183], ["O", 0.3072, 0.8984, 0.3896], ["O", 0.8375, 0.7729, 0.7026], ["P", 0.9355, 0.9967, 0.4298], ["P", 0.0191, 0.4795, 0.956], ["O", 0.9338, 0.8381, 0.7553], ["O", 0.908, 0.7209, 0.9548], ["O", 0.6812, 0.6105, 0.46], ["O", 0.9162, 0.0537, 0.8835], ["O", 0.1586, 0.2086, 0.7684], ["O", 0.2548, 0.8693, 0.8468], ["O", 0.9485, 0.4225, 0.9827], ["O", 0.1174, 0.418, 0.9403], ["O", 0.0243, 0.5662, 0.723], ["O", 0.1332, 0.9369, 0.6663], ["P", 0.0997, 0.0841, 0.5805], ["O", 0.931, 0.7717, 0.8115], ["O", 0.6863, 0.4023, 0.4152], ["O", 0.6854, 0.0641, 0.9136], ["O", 0.0801, 0.4854, 0.4259], ["O", 0.6314, 0.6809, 0.4017], ["P", 0.2654, 0.0109, 0.4075], ["P", 0.5545, 0.8125, 0.8655], ["O", 0.3441, 0.5458, 0.9544], ["P", 0.9347, 0.8701, 0.5221], ["O", 0.887, 0.814, 0.87], ["O", 0.0155, 0.2884, 0.4427], ["O", 0.2812, 0.9304, 0.9565], ["O", 0.9851, 0.0437, 0.4608], ["O", 0.7925, 0.6467, 0.8409], ["O", 0.1283, 0.7852, 0.6231], ["O", 0.1507, 0.9957, 0.7263], ["O", 0.1998, 0.6373, 0.843], ["O", 0.072, 0.054, 0.9257], ["O", 0.4749, 0.4219, 0.4034], ["O", 0.7055, 0.7155, 0.9763], ["O", 0.4736, 0.0697, 0.9228], ["O", 0.2839, 0.4413, 0.6509], ["O", 0.2293, 0.3575, 0.4023], ["P", 0.8969, 0.7177, 0.8462], ["P", 0.0992, 0.558, 0.8442], ["P", 0.0372, 0.0861, 0.8884], ["O", 0.5379, 0.1881, 0.7537], ["O", 0.1761, 0.0714, 0.3844], ["P", 0.1956, 0.6849, 0.6404], ["O", 0.7672, 0.0235, 0.5818], ["O", 0.4789, 0.8938, 0.8908], ["O", 0.7581, 0.8497, 0.929], ["O", 0.2799, 0.5619, 0.4182], ["O", 0.9599, 0.9532, 0.7036], ["O", 0.6329, 0.8151, 0.4527], ["P", 0.4174, 0.1769, 0.7586], ["Sc", 0.1293, 0.5532, 0.7641], ["O", 0.9524, 0.909, 0.6311], ["O", 0.1468, 0.1883, 0.4826], ["O", 0.2259, 0.7393, 0.9763], ["O", 0.1107, 0.6339, 0.6678], ["P", 0.9745, 0.4037, 0.4282], ["O", 0.7537, 0.4365, 0.952], ["Sc", 0.7205, 0.9508, 0.472], ["O", 0.3312, 0.2453, 0.7319], ["O", 0.7655, 0.3251, 0.5005], ["P", 0.6093, 0.696, 0.4407], ["O", 0.2158, 0.6394, 0.7242], ["O", 0.3086, 0.7125, 0.6511], ["Sc", 0.3175, 0.7259, 0.8684], ["O", 0.5448, 0.2383, 0.4189], ["O", 0.9961, 0.6373, 0.8576], ["Sc", 0.7796, 0.9409, 0.8881], ["O", 0.7512, 0.1896, 0.4165], ["O", 0.0977, 0.7197, 0.777], ["O", 0.0052, 0.8792, 0.4239], ["P", 0.3002, 0.802, 0.9503], ["P", 0.8223, 0.2135, 0.5074], ["O", 0.3752, 0.5791, 0.8858], ["O", 0.9363, 0.5097, 0.9268], ["P", 0.1945, 0.4821, 0.4037], ["P", 0.06, 0.2821, 0.4822], ["P", 0.7995, 0.7899, 0.9597], ["O", 0.5031, 0.4619, 0.9229], ["O", 0.4657, 0.7776, 0.8407], ["O", 0.0805, 0.7286, 0.3892], ["O", 0.9334, 0.3801, 0.3922], ["O", 0.2692, 0.7746, 0.9147], ["O", 0.8413, 0.8806, 0.9855], ["Sc", 0.7253, 0.4507, 0.4664], ["O", 0.1123, 0.4628, 0.869], ["O", 0.3576, 0.262, 0.7871], ["P", 0.2088, 0.4548, 0.6231], ["O", 0.1796, 0.5838, 0.6139], ["O", 0.3155, 0.0316, 0.8835], ["O", 0.0888, 0.386, 0.6232], ["P", 0.0789, 0.0186, 0.696], ["O", 0.0566, 0.7733, 0.7089], ["P", 0.4516, 0.0253, 0.8861], ["P", 0.1049, 0.6488, 0.7066], ["P", 0.5979, 0.085, 0.9399], ["O", 0.2218, 0.9889, 0.4421], ["O", 0.3593, 0.0626, 0.7634], ["P", 0.235, 0.9914, 0.8533], ["Sc", 0.1279, 0.0184, 0.486], ["P", 0.8595, 0.0708, 0.5631], ["O", 0.074, 0.585, 0.9726], ["O", 0.087, 0.3962, 0.4928], ["O", 0.5604, 0.3943, 0.4619], ["O", 0.877, 0.7073, 0.4083], ["O", 0.3487, 0.3704, 0.8881], ["O", 0.5466, 0.5524, 0.9773], ["P", 0.4352, 0.4669, 0.8875], ["O", 0.1333, 0.1057, 0.9844], ["Sc", 0.6767, 0.5665, 0.8714]]}, "definitions": "The barrier for holes is the channel's valence edge less the insulator's, and that for electrons is the insulator's conduction edge less the channel's. By our own rule, the glass's valence edge passes over one filled level for every 20 anions, which in oxides usually puts it 0.2 to 0.7 eV under the highest, and with nitrogen can put it further. Its conduction edge passes over up to as many empty levels that are spread over fewer than ten atoms.", "run_times": ["r²SCAN and HSE06 on the channel's crystal in our DFT code (8 atoms): 28 s on 16 vCPUs (AMD EPYC).", "melt, quench and vibrations of the glass with PET-MAD, 6 runs (112 atoms): 2,142 to 3,061 s each on 4 vCPUs (AMD EPYC).", "r²SCAN relaxation of the glass in our DFT code, 5 runs (112 atoms): 196 to 743 s each on 16 vCPUs (AMD EPYC, Intel Xeon).", "levels of the glass in our DFT code, once with HSE06 and twice with dielectric-dependent PBE0, 5 runs (112 atoms): 290 to 446 s each on 16 vCPUs (AMD EPYC, Intel Xeon).", "r²SCAN relaxation of the glass in our DFT code, with no result: 1,686 s on 16 vCPUs (Intel Xeon).", "melt and quench of the insulator on the channel with PET-MAD, 10 runs (252 atoms): 598 to 1,652 s each on 16 vCPUs (AMD EPYC, Intel Xeon).", "r²SCAN relaxation of the stack in our DFT code, 10 runs (252 atoms): 284 to 575 s each on 16 vCPUs (AMD EPYC, Intel Xeon)."]}